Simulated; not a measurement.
{"series": "F, at the dangling bond that H152 leaves in a stack of Si₃N₄ on the polar faces of Al₀.₂₅Ga₀.₇₅N, and in stacks of the same bonding, by the channel's share of Al", "what_changes": "the channel's share of Al", "about": "These values are gathered from the members' own records, and the series may have further members that aren't given here. A pair of members is compared in the methods that have both. The methods disagree on it if two put it in opposite orders, each by more than any stated margin, and it's otherwise too close to tell if one is within that margin. Signs are counted likewise. A percentage is null where the mean size is within the margin. Agreement between methods doesn't show that they're right.", "quantities": [{"quantity": "the binding energy against the free atoms or radicals, in eV, with the Fermi level at mid-gap in the material that each member names", "methods_and_checks": [{"for": ["0%: a dangling bond on N, backed by two Si and one Ga, with GaN"], "about": "Plane-wave PAW DFT, with waves that fade out about a cutoff of 510 eV and end at 561, the one k-point (¼, ¼, ¼) and 0.01 eV of Gaussian smearing. The meta-GGA r²SCAN and the screened hybrid HSE06 each relaxed all the atoms, at a fixed lattice. The learned potential PET-MAD proposed the forms. Each defect is in its lowest held charge, and a group such as OH is whole unless a note says otherwise. A layer's band edges are calculated apart, in the same functional on a k-mesh, and lined up by the potential at its inner atoms. They are the bulk material's, and lack a thin layer's confinement, though a monolayer's are those of the lone sheet. A crystal's have r²SCAN's shift from spin–orbit coupling, which nothing else has, and a glass's lie in the tails of its bands. Against 10 measured activation energies of H₂'s reaction with dangling bonds and of the H's loss, with zero-point terms, HSE06 was 0.35 eV off on average (16% of their size). That missed our marks, but beat predicting no change between like cases. The others' mean misses were: HISS 0.36 eV (17%), r²SCAN 0.39 eV (18%). At the Si and Ge of a channel, its barriers counted from H₂ in the gas were on average 0.33 eV too low (21%), and its energies to free an H atom 0.48 eV too high (18%). Some of the measured barriers count from H₂ dissolved in the oxide, which could move that first error by 0.1 eV (6%) either way. Those are all in Si, SiGe, SiC or SiO₂, and no other material's, passivant's or step's energy was checked. r²SCAN's anharmonic X–H stretches were on average 2.6% from 12 measured ones, some of them on free surfaces. That failed our check, as it did no better between like cases than predicting no change. Against 10 measured levels of dangling bonds at Si and SiC under SiO₂, HSE06 was 0.58 eV off on average (28% of the gap). That failed our check, as it did no better between like cases than predicting no change. On Si its +1/0 levels were on average 0.31 eV too low (28%), and its 0/−1 levels 0.13 eV too high (12%). On SiC those of a C adatom over a second-layer C, which may not be the measured centre, were 2.01 eV too high (62%). On the hollow site, which was tried afterwards, its +1/0 level was 0.43 eV too low (13%), and its 0/−1 level 0.92 eV too high (28%). Against 46 measured levels of main-group defects in bulk crystals, placed in the middle of such stacks' channels, HSE06 gave a value for 43, and was 0.13 eV off on average (7% of the gap). That missed our marks, but beat predicting no change between like cases. Against 24 measured levels of transition metals placed likewise, HSE06 was 0.18 eV off on average (13% of the gap). That passed our check. Against 9 measured levels in insulators, which are less surely assigned, HSE06 gave a value for 7, and was 0.54 eV off on average (8% of the insulator's calculated gap), mostly too low. That missed our marks, but beat predicting no change between like cases. Against 36 measured valence offsets at insulators, HSE06 was 0.73 eV off on average (36% of their size), mostly too low. That missed our marks, but beat predicting no change between like cases. HSE06's isotropic hyperfine couplings were a median of 22% from 9 measured ones. That missed our marks, but beat predicting no change between like cases. For Si₃N₄ on the polar faces of GaN, the HSE06 barrier for holes from amorphous Si₃N₄ into GaN, at its (0001) face, is 0.10 eV (23%) over the median of 4 laboratories' measurements, which span 1.6 eV. For Si₃N₄ on the polar faces of GaN, the HSE06 barrier for holes from GaN into amorphous Si₃N₄, at its (000-1) face, is 0.51 eV (11% of the latter layer's calculated gap) under the median of 2 laboratories' measurements. At the nitride's K centre (a dangling bond on Si with three N behind it), HSE06 had the neutral's spin on that Si, as measured, at 6 of 6 sites, and the measured negative U at 2 of 6 sites (with no value at 1). The mean of its two levels was 1.22 eV too low (27% of the gap). This is no independent check. "}, {"for": ["25%: a dangling bond on N, backed by two Si and one Ga, with Al₀.₂₅Ga₀.₇₅N"], "about": "Plane-wave PAW DFT, with waves that fade out about a cutoff of 510 eV and end at 561, the one k-point (¼, ¼, ¼) and 0.01 eV of Gaussian smearing. The meta-GGA r²SCAN and the screened hybrid HSE06 each relaxed all the atoms, at a fixed lattice. The learned potential PET-MAD proposed the forms. Each defect is in its lowest held charge, and a group such as OH is whole unless a note says otherwise. A layer's band edges are calculated apart, in the same functional on a k-mesh, and lined up by the potential at its inner atoms. They are the bulk material's, and lack a thin layer's confinement, though a monolayer's are those of the lone sheet. A crystal's have r²SCAN's shift from spin–orbit coupling, which nothing else has, and a glass's lie in the tails of its bands. Against 10 measured activation energies of H₂'s reaction with dangling bonds and of the H's loss, with zero-point terms, HSE06 was 0.35 eV off on average (16% of their size). That missed our marks, but beat predicting no change between like cases. The others' mean misses were: HISS 0.36 eV (17%), r²SCAN 0.39 eV (18%). At the Si and Ge of a channel, its barriers counted from H₂ in the gas were on average 0.33 eV too low (21%), and its energies to free an H atom 0.48 eV too high (18%). Some of the measured barriers count from H₂ dissolved in the oxide, which could move that first error by 0.1 eV (6%) either way. Those are all in Si, SiGe, SiC or SiO₂, and no other material's, passivant's or step's energy was checked. r²SCAN's anharmonic X–H stretches were on average 2.6% from 12 measured ones, some of them on free surfaces. That failed our check, as it did no better between like cases than predicting no change. Against 10 measured levels of dangling bonds at Si and SiC under SiO₂, HSE06 was 0.58 eV off on average (28% of the gap). That failed our check, as it did no better between like cases than predicting no change. On Si its +1/0 levels were on average 0.31 eV too low (28%), and its 0/−1 levels 0.13 eV too high (12%). On SiC those of a C adatom over a second-layer C, which may not be the measured centre, were 2.01 eV too high (62%). On the hollow site, which was tried afterwards, its +1/0 level was 0.43 eV too low (13%), and its 0/−1 level 0.92 eV too high (28%). Against 46 measured levels of main-group defects in bulk crystals, placed in the middle of such stacks' channels, HSE06 gave a value for 43, and was 0.13 eV off on average (7% of the gap). That missed our marks, but beat predicting no change between like cases. Against 24 measured levels of transition metals placed likewise, HSE06 was 0.18 eV off on average (13% of the gap). That passed our check. Against 9 measured levels in insulators, which are less surely assigned, HSE06 gave a value for 7, and was 0.54 eV off on average (8% of the insulator's calculated gap), mostly too low. That missed our marks, but beat predicting no change between like cases. Against 36 measured valence offsets at insulators, HSE06 was 0.73 eV off on average (36% of their size), mostly too low. That missed our marks, but beat predicting no change between like cases. HSE06's isotropic hyperfine couplings were a median of 22% from 9 measured ones. That missed our marks, but beat predicting no change between like cases. For Si₃N₄ on the polar faces of Al₀.₂₅Ga₀.₇₅N, the HSE06 barrier for holes from Al₀.₂₅Ga₀.₇₅N into amorphous Si₃N₄, at its (0001) face, is 0.83 eV (19% of the latter layer's calculated gap) under one laboratory's measurement. For Si₃N₄ on the polar faces of Al₀.₂₅Ga₀.₇₅N, the HSE06 barrier for electrons from Al₀.₂₅Ga₀.₇₅N into amorphous Si₃N₄, at its (0001) face, is 0.70 eV (94%) over one laboratory's measurement. At the nitride's K centre (a dangling bond on Si with three N behind it), HSE06 had the neutral's spin on that Si, as measured, at 6 of 6 sites, and the measured negative U at 2 of 6 sites (with no value at 1). The mean of its two levels was 1.22 eV too low (27% of the gap). This is no independent check. "}], "members": [{"member": "0%: a dangling bond on N, backed by two Si and one Ga, with GaN", "note": "At mid-gap HSE06 has the charge −1 when bare, and −1 with the passivant. The stack was built round an H atom at this site, so a larger passivant may have less room than one that was there as the insulator grew. In HSE06's charge −1 the passivant has left the defect's own atoms, and bonds to Ga137. In HSE06's charge −2 the passivant has left the defect's own atoms, and bonds to Ga137. With the passivant: In HSE06's charge −1 and −2 every held start rebonded, so that the defect left the site at which it was made, or spread into the glass. A level to a charge that stayed includes that rearrangement, which needn't be undone when the carrier returns. With the passivant: In r²SCAN charge 0 lies 0.74 eV lower, by its relaxation alone, once the defect has moved to a site nearby, which isn't counted here. With the passivant: In HSE06's charge 0, −1 and −2 one of the stack's own H atoms has left its bond (N185–H186), which makes another defect. Its energy and levels include that reaction. ", "r²SCAN": 2.54}, {"member": "25%: a dangling bond on N, backed by two Si and one Ga, with Al₀.₂₅Ga₀.₇₅N", "note": "At mid-gap HSE06 has the charge −1 when bare, and −1 with the passivant. The stack was built round an H atom at this site, so a larger passivant may have less room than one that was there as the insulator grew. In HSE06 the passivant isn't only a cap, as it also bonds to other atoms: in charge +2, Ga148. Such a charge's energies aren't those of one bond. In HSE06's charge −1 the passivant has left the defect's own atoms, and bonds to Ga138, Al141 and Ga148. In HSE06's charge −2 the passivant has left the defect's own atoms, and bonds to Ga138, Al141 and Ga148. With the passivant: In HSE06's charge −1 and −2 every held start rebonded, so that the defect left the site at which it was made, or spread into the glass. A level to a charge that stayed includes that rearrangement, which needn't be undone when the carrier returns. With the passivant: In r²SCAN charge 0 lies 0.69 eV lower, by its relaxation alone, once the defect has moved to a site nearby, which isn't counted here. ", "HSE06": 1.14, "HISS": 1.19, "r²SCAN": 1.62}]}, {"quantity": "the energy that passivation takes up, in eV, with atoms exchanged with their elements and the Fermi level at mid-gap in the material that each member names", "methods_and_checks": [{"for": ["0%: a dangling bond on N, backed by two Si and one Ga, with GaN"], "about": "Plane-wave PAW DFT, with waves that fade out about a cutoff of 510 eV and end at 561, the one k-point (¼, ¼, ¼) and 0.01 eV of Gaussian smearing. The meta-GGA r²SCAN and the screened hybrid HSE06 each relaxed all the atoms, at a fixed lattice. The learned potential PET-MAD proposed the forms. Each defect is in its lowest held charge, and a group such as OH is whole unless a note says otherwise. A layer's band edges are calculated apart, in the same functional on a k-mesh, and lined up by the potential at its inner atoms. They are the bulk material's, and lack a thin layer's confinement, though a monolayer's are those of the lone sheet. A crystal's have r²SCAN's shift from spin–orbit coupling, which nothing else has, and a glass's lie in the tails of its bands. Against 10 measured activation energies of H₂'s reaction with dangling bonds and of the H's loss, with zero-point terms, HSE06 was 0.35 eV off on average (16% of their size). That missed our marks, but beat predicting no change between like cases. The others' mean misses were: HISS 0.36 eV (17%), r²SCAN 0.39 eV (18%). At the Si and Ge of a channel, its barriers counted from H₂ in the gas were on average 0.33 eV too low (21%), and its energies to free an H atom 0.48 eV too high (18%). Some of the measured barriers count from H₂ dissolved in the oxide, which could move that first error by 0.1 eV (6%) either way. Those are all in Si, SiGe, SiC or SiO₂, and no other material's, passivant's or step's energy was checked. r²SCAN's anharmonic X–H stretches were on average 2.6% from 12 measured ones, some of them on free surfaces. That failed our check, as it did no better between like cases than predicting no change. Against 10 measured levels of dangling bonds at Si and SiC under SiO₂, HSE06 was 0.58 eV off on average (28% of the gap). That failed our check, as it did no better between like cases than predicting no change. On Si its +1/0 levels were on average 0.31 eV too low (28%), and its 0/−1 levels 0.13 eV too high (12%). On SiC those of a C adatom over a second-layer C, which may not be the measured centre, were 2.01 eV too high (62%). On the hollow site, which was tried afterwards, its +1/0 level was 0.43 eV too low (13%), and its 0/−1 level 0.92 eV too high (28%). Against 46 measured levels of main-group defects in bulk crystals, placed in the middle of such stacks' channels, HSE06 gave a value for 43, and was 0.13 eV off on average (7% of the gap). That missed our marks, but beat predicting no change between like cases. Against 24 measured levels of transition metals placed likewise, HSE06 was 0.18 eV off on average (13% of the gap). That passed our check. Against 9 measured levels in insulators, which are less surely assigned, HSE06 gave a value for 7, and was 0.54 eV off on average (8% of the insulator's calculated gap), mostly too low. That missed our marks, but beat predicting no change between like cases. Against 36 measured valence offsets at insulators, HSE06 was 0.73 eV off on average (36% of their size), mostly too low. That missed our marks, but beat predicting no change between like cases. HSE06's isotropic hyperfine couplings were a median of 22% from 9 measured ones. That missed our marks, but beat predicting no change between like cases. For Si₃N₄ on the polar faces of GaN, the HSE06 barrier for holes from amorphous Si₃N₄ into GaN, at its (0001) face, is 0.10 eV (23%) over the median of 4 laboratories' measurements, which span 1.6 eV. For Si₃N₄ on the polar faces of GaN, the HSE06 barrier for holes from GaN into amorphous Si₃N₄, at its (000-1) face, is 0.51 eV (11% of the latter layer's calculated gap) under the median of 2 laboratories' measurements. At the nitride's K centre (a dangling bond on Si with three N behind it), HSE06 had the neutral's spin on that Si, as measured, at 6 of 6 sites, and the measured negative U at 2 of 6 sites (with no value at 1). The mean of its two levels was 1.22 eV too low (27% of the gap). This is no independent check. "}, {"for": ["25%: a dangling bond on N, backed by two Si and one Ga, with Al₀.₂₅Ga₀.₇₅N"], "about": "Plane-wave PAW DFT, with waves that fade out about a cutoff of 510 eV and end at 561, the one k-point (¼, ¼, ¼) and 0.01 eV of Gaussian smearing. The meta-GGA r²SCAN and the screened hybrid HSE06 each relaxed all the atoms, at a fixed lattice. The learned potential PET-MAD proposed the forms. Each defect is in its lowest held charge, and a group such as OH is whole unless a note says otherwise. A layer's band edges are calculated apart, in the same functional on a k-mesh, and lined up by the potential at its inner atoms. They are the bulk material's, and lack a thin layer's confinement, though a monolayer's are those of the lone sheet. A crystal's have r²SCAN's shift from spin–orbit coupling, which nothing else has, and a glass's lie in the tails of its bands. Against 10 measured activation energies of H₂'s reaction with dangling bonds and of the H's loss, with zero-point terms, HSE06 was 0.35 eV off on average (16% of their size). That missed our marks, but beat predicting no change between like cases. The others' mean misses were: HISS 0.36 eV (17%), r²SCAN 0.39 eV (18%). At the Si and Ge of a channel, its barriers counted from H₂ in the gas were on average 0.33 eV too low (21%), and its energies to free an H atom 0.48 eV too high (18%). Some of the measured barriers count from H₂ dissolved in the oxide, which could move that first error by 0.1 eV (6%) either way. Those are all in Si, SiGe, SiC or SiO₂, and no other material's, passivant's or step's energy was checked. r²SCAN's anharmonic X–H stretches were on average 2.6% from 12 measured ones, some of them on free surfaces. That failed our check, as it did no better between like cases than predicting no change. Against 10 measured levels of dangling bonds at Si and SiC under SiO₂, HSE06 was 0.58 eV off on average (28% of the gap). That failed our check, as it did no better between like cases than predicting no change. On Si its +1/0 levels were on average 0.31 eV too low (28%), and its 0/−1 levels 0.13 eV too high (12%). On SiC those of a C adatom over a second-layer C, which may not be the measured centre, were 2.01 eV too high (62%). On the hollow site, which was tried afterwards, its +1/0 level was 0.43 eV too low (13%), and its 0/−1 level 0.92 eV too high (28%). Against 46 measured levels of main-group defects in bulk crystals, placed in the middle of such stacks' channels, HSE06 gave a value for 43, and was 0.13 eV off on average (7% of the gap). That missed our marks, but beat predicting no change between like cases. Against 24 measured levels of transition metals placed likewise, HSE06 was 0.18 eV off on average (13% of the gap). That passed our check. Against 9 measured levels in insulators, which are less surely assigned, HSE06 gave a value for 7, and was 0.54 eV off on average (8% of the insulator's calculated gap), mostly too low. That missed our marks, but beat predicting no change between like cases. Against 36 measured valence offsets at insulators, HSE06 was 0.73 eV off on average (36% of their size), mostly too low. That missed our marks, but beat predicting no change between like cases. HSE06's isotropic hyperfine couplings were a median of 22% from 9 measured ones. That missed our marks, but beat predicting no change between like cases. For Si₃N₄ on the polar faces of Al₀.₂₅Ga₀.₇₅N, the HSE06 barrier for holes from Al₀.₂₅Ga₀.₇₅N into amorphous Si₃N₄, at its (0001) face, is 0.83 eV (19% of the latter layer's calculated gap) under one laboratory's measurement. For Si₃N₄ on the polar faces of Al₀.₂₅Ga₀.₇₅N, the HSE06 barrier for electrons from Al₀.₂₅Ga₀.₇₅N into amorphous Si₃N₄, at its (0001) face, is 0.70 eV (94%) over one laboratory's measurement. At the nitride's K centre (a dangling bond on Si with three N behind it), HSE06 had the neutral's spin on that Si, as measured, at 6 of 6 sites, and the measured negative U at 2 of 6 sites (with no value at 1). The mean of its two levels was 1.22 eV too low (27% of the gap). This is no independent check. "}], "members": [{"member": "0%: a dangling bond on N, backed by two Si and one Ga, with GaN", "note": "At mid-gap HSE06 has the charge −1 when bare, and −1 with the passivant. The stack was built round an H atom at this site, so a larger passivant may have less room than one that was there as the insulator grew. In HSE06's charge −1 the passivant has left the defect's own atoms, and bonds to Ga137. In HSE06's charge −2 the passivant has left the defect's own atoms, and bonds to Ga137. With the passivant: In HSE06's charge −1 and −2 every held start rebonded, so that the defect left the site at which it was made, or spread into the glass. A level to a charge that stayed includes that rearrangement, which needn't be undone when the carrier returns. With the passivant: In r²SCAN charge 0 lies 0.74 eV lower, by its relaxation alone, once the defect has moved to a site nearby, which isn't counted here. With the passivant: In HSE06's charge 0, −1 and −2 one of the stack's own H atoms has left its bond (N185–H186), which makes another defect. Its energy and levels include that reaction. ", "r²SCAN": -1.68}, {"member": "25%: a dangling bond on N, backed by two Si and one Ga, with Al₀.₂₅Ga₀.₇₅N", "note": "At mid-gap HSE06 has the charge −1 when bare, and −1 with the passivant. The stack was built round an H atom at this site, so a larger passivant may have less room than one that was there as the insulator grew. In HSE06 the passivant isn't only a cap, as it also bonds to other atoms: in charge +2, Ga148. Such a charge's energies aren't those of one bond. In HSE06's charge −1 the passivant has left the defect's own atoms, and bonds to Ga138, Al141 and Ga148. In HSE06's charge −2 the passivant has left the defect's own atoms, and bonds to Ga138, Al141 and Ga148. With the passivant: In HSE06's charge −1 and −2 every held start rebonded, so that the defect left the site at which it was made, or spread into the glass. A level to a charge that stayed includes that rearrangement, which needn't be undone when the carrier returns. With the passivant: In r²SCAN charge 0 lies 0.69 eV lower, by its relaxation alone, once the defect has moved to a site nearby, which isn't counted here. ", "HSE06": -0.37, "HISS": -0.54, "r²SCAN": -0.77}]}]}